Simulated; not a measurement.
{"formula": "Cs5Bi2At", "space_group": "I4/mcm", "property": "electric field gradients and quadrupole couplings", "method": {"name": "r²SCAN+rVV10", "program": "dft", "known_error": "In our tests on 74 crystals, 83 quadrupole couplings of various elements lay typically 10% from the measured ones, and within 25% four times in five, though small ones can be far off."}, "notes": ["The gradients are for atoms at rest. Vzz is the tensor's principal value of largest size. A coupling is the size of eQVzz/h, for the isotope's tabulated quadrupole moment Q (Stone, IAEA, INDC(NDS)-0833, 2021, and for Bi arXiv:2503.19488). A site's number counts its element's sites in the structure's order. The gradients are calculated with harder PAW data than usual, which can change the gradients at elements other than Bi by about a tenth.", "Spin–orbit coupling is left out, which can move the gradients at and beside Bi and At. In our tests it moved some heavy elements' by next to nothing, and Bi's in Bi₂Se₃ by over half.", "The remaining notes are on the crystal's structure and ground state.", "Nearly all the compounds of At from which the hull is built are copies of like elements' compounds, so a missing competing phase is likelier than usual.", "Spin–orbit coupling, left out unless a result names it, is strong in At. In our r²SCAN tests it raised four astatides' formation energies by 0.2 eV per At atom, lowered KAtF₄'s by as much, and narrowed the astatides' gaps by up to 0.9 eV.", "The ground state's two gaps alone don't show whether spin–orbit coupling has inverted the bands.", "Without spin–orbit coupling, the gap in r²SCAN+rVV10 of a compound of Pb, Bi or Po can be far wider than the real one, as it is in PbTe and Bi₂Te₃.", "With spin–orbit coupling a gap in r²SCAN+rVV10 is usually too narrow, unless the bands are inverted, so it needn't be nearer the real one than the gap without."], "values": {"sites": {"Cs1": {"Vzz_1e21_V_per_m2": 5.6, "asymmetry": 0.0, "isotope": "133Cs", "quadrupole_coupling_size_MHz": 0.464, "highest_NQR_line_MHz": 0.099}, "Cs2": {"Vzz_1e21_V_per_m2": 7.26, "asymmetry": 0.57, "isotope": "133Cs", "quadrupole_coupling_size_MHz": 0.602, "highest_NQR_line_MHz": 0.125}, "Bi": {"Vzz_1e21_V_per_m2": 103, "asymmetry": 0.14, "Vzz_axis": "at right angles to c (towards a neighbouring Bi)", "isotope": "209Bi", "quadrupole_coupling_size_MHz": 1055, "highest_NQR_line_MHz": 176}, "At": {"Vzz_1e21_V_per_m2": -4.73, "asymmetry": 0.0}}}, "structure": {"cell": {"a": 10.227, "c": 16.106}, "sites": [["Cs", "4c", 0, 0, 0], ["Cs", "16l", 0.1766, 0.6766, 0.1463], ["Bi", "8h", 0.3916, 0.8916, 0], ["At", "4a", 0, 0, 0.25]], "relaxed_in": "r²SCAN+rVV10", "starting_structure": "a guess, made by putting other elements into another crystal's structure, with its cell estimated from like compounds, by learned potentials and a fit to DFT's volumes"}, "ground_state": {"method": "r²SCAN+rVV10", "program": "dft", "energy_above_hull_meV_per_atom": 23, "magnetic_order": "none"}, "notes_on_the_results": {"notes": ["Among the atoms of Bi, Vzz lies along 2 different directions.", "By Löwdin's projections, Bi's p orbital along the axis of Vzz holds 0.88 electrons, and the two across it 1.40 each on average. These counts move charge from anions to cations, so they compare only between sites with like neighbours, and to about 0.03 electron. In our tests such counts followed large changes of a gradient, but not always those of about 10%."]}, "run_times": {"this_property": ["r²SCAN+rVV10 single point with electric field gradients (16 atoms, 75 k-points, 800 eV cutoff): 52 s on 16 vCPUs (Intel Xeon).", "r²SCAN+rVV10 single point (16 atoms, 75 k-points): 17 s on 16 vCPUs (Intel Xeon).", "Together these used 18 vCPU-minutes."]}}